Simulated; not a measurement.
{"series": "HfO2 with n Si on cation sites and 2 uncompensated anion vacancies, in a cell of 32 formula units, stress-free", "what_changes": "the number n", "about": "These values are gathered from the members' own records, and the series may have further members that aren't given here. A pair of members is compared in the methods that have both. The methods disagree on it if two put it in opposite orders, each by more than any stated margin, and it's otherwise too close to tell if one is within that margin. Signs are counted likewise. A percentage is null where the mean size is within the margin. Agreement between methods doesn't show that they're right.", "quantities": [{"quantity": "the monoclinic (P2₁/c) phase's energy over the polar phase's, in meV per formula unit", "methods_and_checks": ["DFT, from structures that the learned potential PET-MAD proposed. Each semilocal functional has its own relaxations, and any other method is a single point on those of r²SCAN+rVV10. The nearest checks against measurements follow, for r²SCAN+rVV10. The tetragonal phase's energy over the monoclinic's at 0 K, against the heats of that change in hot HfO2 and ZrO2: 28% too high on 2 values (mark 30%); the change is 98% off. This missed our marks. Whether the dopants with which one lab found a high remanent polarisation (Y, La, Sr, Ba, Nd, Sm and Er) favour polar over monoclinic HfO2, at 6.25%, more than those with a low one (Al, Ga, In, Mg, Co and Ni): 42 of 42 pairs go the right way. This met our marks. The order within either group wasn't tested. Which way HfO2's phases move with more Y, Sr, Ba, Mg or Ce, against experiment: 5 of 6 go the right way. This met our marks. The wrong one is Mg's."], "members": [{"member": "n = 0 (Hf32O62)", "r²SCAN+rVV10": -35.2, "r²SCAN": -52.7, "PBEsol": -51.3, "LDA": -41.5, "HSE06": -60.4}, {"member": "n = 1 (Hf31SiO62)", "r²SCAN+rVV10": -58.3, "r²SCAN": -79.1, "PBEsol": -74.0, "LDA": -59.5, "HSE06": -87.3}, {"member": "n = 2 (Hf30Si2O62)", "r²SCAN+rVV10": -58.8, "r²SCAN": -79.8, "PBEsol": -75.8, "LDA": -59.0, "HSE06": -90.4}], "agreement": {"margin": 2.0, "all methods": {"on_each_member's_sign": {"agree": 3, "disagree": 0}, "on_each_pair's_order": {"agree": 2, "disagree": 0, "too_close_to_tell": 1}}, "r²SCAN against r²SCAN+rVV10": {"on_each_member's_sign": {"agree": 3, "disagree": 0}, "on_each_pair's_order": {"agree": 2, "disagree": 0, "too_close_to_tell": 1}, "mean_difference": -19.8, "mean_absolute_difference_as_percent_of_the_mean_size": 38.9, "mean_absolute_difference_in_changes_between_members_as_percent_of_their_mean_size": 14.8}, "PBEsol against r²SCAN+rVV10": {"on_each_member's_sign": {"agree": 3, "disagree": 0}, "on_each_pair's_order": {"agree": 2, "disagree": 0, "too_close_to_tell": 1}, "mean_difference": -16.3, "mean_absolute_difference_as_percent_of_the_mean_size": 32.0, "mean_absolute_difference_in_changes_between_members_as_percent_of_their_mean_size": 5.5}, "LDA against r²SCAN+rVV10": {"on_each_member's_sign": {"agree": 3, "disagree": 0}, "on_each_pair's_order": {"agree": 2, "disagree": 0, "too_close_to_tell": 1}, "mean_difference": -2.57, "mean_absolute_difference_as_percent_of_the_mean_size": 5.1, "mean_absolute_difference_in_changes_between_members_as_percent_of_their_mean_size": 25.8}, "HSE06 against r²SCAN+rVV10": {"on_each_member's_sign": {"agree": 3, "disagree": 0}, "on_each_pair's_order": {"agree": 2, "disagree": 0, "too_close_to_tell": 1}, "mean_difference": -28.6, "mean_absolute_difference_as_percent_of_the_mean_size": 56.3, "mean_absolute_difference_in_changes_between_members_as_percent_of_their_mean_size": 27.1}}}, {"quantity": "the tetragonal (P4₂/nmc) phase's energy over the polar phase's, in meV per formula unit", "methods_and_checks": ["DFT, from structures that the learned potential PET-MAD proposed. Each semilocal functional has its own relaxations, and any other method is a single point on those of r²SCAN+rVV10. The nearest checks against measurements follow, for r²SCAN+rVV10. The tetragonal phase's energy over the monoclinic's at 0 K, against the heats of that change in hot HfO2 and ZrO2: 28% too high on 2 values (mark 30%); the change is 98% off. This missed our marks. Whether the dopants with which one lab found a high remanent polarisation (Y, La, Sr, Ba, Nd, Sm and Er) favour polar over monoclinic HfO2, at 6.25%, more than those with a low one (Al, Ga, In, Mg, Co and Ni): 42 of 42 pairs go the right way. This met our marks. The order within either group wasn't tested. Which way HfO2's phases move with more Y, Sr, Ba, Mg or Ce, against experiment: 5 of 6 go the right way. This met our marks. The wrong one is Mg's."], "members": [{"member": "n = 0 (Hf32O62)", "r²SCAN+rVV10": 73.6, "r²SCAN": 75.1, "PBEsol": 69.4, "LDA": 61.9, "HSE06": 69.3}, {"member": "n = 1 (Hf31SiO62)", "note": "Its own record lists a doubt. Of the Hf and Zr that could have eight bonds in the tetragonal cell, fewer keep them in r²SCAN (39%) than in r²SCAN+rVV10 (99%). So that cell has distorted there, and part of the difference between the functionals is one of structure.", "r²SCAN+rVV10": 35.0, "PBEsol": 35.6, "LDA": 28.0, "HSE06": 30.1}, {"member": "n = 2 (Hf30Si2O62)", "r²SCAN+rVV10": 6.0, "r²SCAN": 4.1, "PBEsol": 11.7, "LDA": 11.4, "HSE06": -0.9}]}, {"quantity": "the polar phase's gap, in eV", "methods_and_checks": ["DFT, from structures that the learned potential PET-MAD proposed. Each semilocal functional has its own relaxations, and any other method is a single point on those of r²SCAN+rVV10. The gap counts a defect's level. The nearest checks against measurements follow. The HSE06 gap, against a film of Hf0.5Zr0.5O2: 6% too high on 1 value (mark 10%). This met our marks."], "members": [{"member": "n = 0 (Hf32O62)", "r²SCAN+rVV10": 1.6, "r²SCAN": 1.58, "PBEsol": 1.3, "LDA": 1.28, "HSE06": 2.17}, {"member": "n = 1 (Hf31SiO62)", "r²SCAN+rVV10": 1.5, "r²SCAN": 1.5, "PBEsol": 1.17, "LDA": 1.1, "HSE06": 2.1}, {"member": "n = 2 (Hf30Si2O62)", "r²SCAN+rVV10": 1.62, "r²SCAN": 1.65, "PBEsol": 1.23, "LDA": 1.13, "HSE06": 2.28}], "agreement": {"margin": 0.03, "all methods": {"on_each_member's_sign": {"agree": 3, "disagree": 0}, "on_each_pair's_order": {"agree": 1, "disagree": 1, "too_close_to_tell": 1}}, "r²SCAN against r²SCAN+rVV10": {"on_each_member's_sign": {"agree": 3, "disagree": 0}, "on_each_pair's_order": {"agree": 2, "disagree": 0, "too_close_to_tell": 1}, "mean_difference": 0.00333, "mean_absolute_difference_as_percent_of_the_mean_size": 1.1, "mean_absolute_difference_in_changes_between_members_as_percent_of_their_mean_size": 41.7}, "PBEsol against r²SCAN+rVV10": {"on_each_member's_sign": {"agree": 3, "disagree": 0}, "on_each_pair's_order": {"agree": 2, "disagree": 0, "too_close_to_tell": 1}, "mean_difference": -0.34, "mean_absolute_difference_as_percent_of_the_mean_size": 21.6, "mean_absolute_difference_in_changes_between_members_as_percent_of_their_mean_size": 75.0}, "LDA against r²SCAN+rVV10": {"on_each_member's_sign": {"agree": 3, "disagree": 0}, "on_each_pair's_order": {"agree": 1, "disagree": 0, "too_close_to_tell": 2}, "mean_difference": -0.403, "mean_absolute_difference_as_percent_of_the_mean_size": 25.6, "mean_absolute_difference_in_changes_between_members_as_percent_of_their_mean_size": 141.7}, "HSE06 against r²SCAN+rVV10": {"on_each_member's_sign": {"agree": 3, "disagree": 0}, "on_each_pair's_order": {"agree": 2, "disagree": 0, "too_close_to_tell": 1}, "mean_difference": 0.61, "mean_absolute_difference_as_percent_of_the_mean_size": 38.8, "mean_absolute_difference_in_changes_between_members_as_percent_of_their_mean_size": 75.0}}}, {"quantity": "the barrier to uniform reversal by the tetragonal structure, in meV per formula unit", "methods_and_checks": ["DFT, from structures that the learned potential PET-MAD proposed. Each semilocal functional has its own relaxations, and any other method is a single point on those of r²SCAN+rVV10. A barrier is its top over the starting state, so it leaves out the larger climb from any lower structure on the way. Barriers have no measured values. The nearest checks against measurements follow, for r²SCAN+rVV10. The steepest slope of a uniform reversal's energy against its polarisation, on the route where it's least, against the coercive fields along c of (111) HfO2 films with Ce, Y or Zr: 7.7 times as large on 5 values (mark 50%). This missed our marks. Films switch by nuclei and moving walls."], "members": [{"member": "n = 0 (Hf32O62)", "r²SCAN+rVV10": 80.4, "r²SCAN": 79.1, "PBEsol": 76.1, "LDA": 75.4, "HSE06": 74.2}, {"member": "n = 1 (Hf31SiO62)", "r²SCAN+rVV10": 63.2, "r²SCAN": 57.9, "PBEsol": 64.3, "LDA": 68.3, "HSE06": 53.7}, {"member": "n = 2 (Hf30Si2O62)", "r²SCAN+rVV10": 65.6, "r²SCAN": 58.1, "PBEsol": 69.3, "LDA": 76.8, "HSE06": 56.7}], "agreement": {"margin": 2.0, "all methods": {"on_each_member's_sign": {"agree": 3, "disagree": 0}, "on_each_pair's_order": {"agree": 1, "disagree": 0, "too_close_to_tell": 2}}, "r²SCAN against r²SCAN+rVV10": {"on_each_member's_sign": {"agree": 3, "disagree": 0}, "on_each_pair's_order": {"agree": 2, "disagree": 0, "too_close_to_tell": 1}, "mean_difference": -4.7, "mean_absolute_difference_as_percent_of_the_mean_size": 6.7, "mean_absolute_difference_in_changes_between_members_as_percent_of_their_mean_size": 36.0}, "PBEsol against r²SCAN+rVV10": {"on_each_member's_sign": {"agree": 3, "disagree": 0}, "on_each_pair's_order": {"agree": 3, "disagree": 0}, "mean_difference": 0.167, "mean_absolute_difference_as_percent_of_the_mean_size": 4.3, "mean_absolute_difference_in_changes_between_members_as_percent_of_their_mean_size": 46.5}, "LDA against r²SCAN+rVV10": {"on_each_member's_sign": {"agree": 3, "disagree": 0}, "on_each_pair's_order": {"agree": 2, "disagree": 0, "too_close_to_tell": 1}, "mean_difference": 3.77, "mean_absolute_difference_as_percent_of_the_mean_size": 10.2, "mean_absolute_difference_in_changes_between_members_as_percent_of_their_mean_size": 94.2}, "HSE06 against r²SCAN+rVV10": {"on_each_member's_sign": {"agree": 3, "disagree": 0}, "on_each_pair's_order": {"agree": 3, "disagree": 0}, "mean_difference": -8.2, "mean_absolute_difference_as_percent_of_the_mean_size": 11.8, "mean_absolute_difference_in_changes_between_members_as_percent_of_their_mean_size": 19.2}}}, {"quantity": "the barrier to uniform reversal across the cation planes, in meV per formula unit", "methods_and_checks": ["DFT, from structures that the learned potential PET-MAD proposed. Each semilocal functional has its own relaxations, and any other method is a single point on those of r²SCAN+rVV10. A barrier is its top over the starting state, so it leaves out the larger climb from any lower structure on the way. Barriers have no measured values. The nearest checks against measurements follow, for r²SCAN+rVV10. The steepest slope of a uniform reversal's energy against its polarisation, on the route where it's least, against the coercive fields along c of (111) HfO2 films with Ce, Y or Zr: 7.7 times as large on 5 values (mark 50%). This missed our marks. Films switch by nuclei and moving walls."], "members": [{"member": "n = 0 (Hf32O62)", "r²SCAN+rVV10": 146.4, "r²SCAN": 163.2, "PBEsol": 146.9, "LDA": 137.1, "HSE06": 181.4}, {"member": "n = 1 (Hf31SiO62)", "r²SCAN+rVV10": 163.3, "r²SCAN": 177.8, "PBEsol": 161.4, "LDA": 153.5, "HSE06": 194.2}, {"member": "n = 2 (Hf30Si2O62)", "r²SCAN+rVV10": 192.5, "r²SCAN": 202.6, "PBEsol": 185.2, "LDA": 183.8, "HSE06": 216.8}], "agreement": {"margin": 2.0, "all methods": {"on_each_member's_sign": {"agree": 3, "disagree": 0}, "on_each_pair's_order": {"agree": 3, "disagree": 0}}, "r²SCAN against r²SCAN+rVV10": {"on_each_member's_sign": {"agree": 3, "disagree": 0}, "on_each_pair's_order": {"agree": 3, "disagree": 0}, "mean_difference": 13.8, "mean_absolute_difference_as_percent_of_the_mean_size": 8.2, "mean_absolute_difference_in_changes_between_members_as_percent_of_their_mean_size": 14.5}, "PBEsol against r²SCAN+rVV10": {"on_each_member's_sign": {"agree": 3, "disagree": 0}, "on_each_pair's_order": {"agree": 3, "disagree": 0}, "mean_difference": -2.9, "mean_absolute_difference_as_percent_of_the_mean_size": 1.9, "mean_absolute_difference_in_changes_between_members_as_percent_of_their_mean_size": 16.9}, "LDA against r²SCAN+rVV10": {"on_each_member's_sign": {"agree": 3, "disagree": 0}, "on_each_pair's_order": {"agree": 3, "disagree": 0}, "mean_difference": -9.27, "mean_absolute_difference_as_percent_of_the_mean_size": 5.5, "mean_absolute_difference_in_changes_between_members_as_percent_of_their_mean_size": 2.4}, "HSE06 against r²SCAN+rVV10": {"on_each_member's_sign": {"agree": 3, "disagree": 0}, "on_each_pair's_order": {"agree": 3, "disagree": 0}, "mean_difference": 30.1, "mean_absolute_difference_as_percent_of_the_mean_size": 18.0, "mean_absolute_difference_in_changes_between_members_as_percent_of_their_mean_size": 23.2}}}, {"quantity": "the polarisation that reverses by the tetragonal structure, in μC/cm²", "methods_and_checks": ["DFT, from structures that the learned potential PET-MAD proposed. Each semilocal functional has its own relaxations, and any other method is a single point on those of r²SCAN+rVV10. The nearest checks against measurements follow, for r²SCAN+rVV10. The polarisation by the tetragonal route, against spontaneous ones inferred from Y-doped HfO2 films: 12% off on 3 values (mark 20%). This met our marks. That polarisation, against √3 times the remanent one of (111) HfO2 films with Ce, Y or Zr: 2.1 times as large on 5 values (mark 20%); the changes are 46% off; 2 of 2 go the right way. This missed our marks. A remanent value counts only the part of a film that is polar and switches."], "members": [{"member": "n = 0 (Hf32O62)", "r²SCAN+rVV10": 55.3, "r²SCAN": 53.2, "PBEsol": 55.8, "LDA": 58.3}, {"member": "n = 1 (Hf31SiO62)", "r²SCAN+rVV10": 51.3, "r²SCAN": 49.2, "PBEsol": 51.8, "LDA": 54.5}, {"member": "n = 2 (Hf30Si2O62)", "r²SCAN+rVV10": 46.4, "r²SCAN": 44.2, "PBEsol": 47.2, "LDA": 50.0}], "agreement": {"margin": 0.3, "all methods": {"on_each_member's_sign": {"agree": 3, "disagree": 0}, "on_each_pair's_order": {"agree": 3, "disagree": 0}}, "r²SCAN against r²SCAN+rVV10": {"on_each_member's_sign": {"agree": 3, "disagree": 0}, "on_each_pair's_order": {"agree": 3, "disagree": 0}, "mean_difference": -2.13, "mean_absolute_difference_as_percent_of_the_mean_size": 4.2, "mean_absolute_difference_in_changes_between_members_as_percent_of_their_mean_size": 1.1}, "PBEsol against r²SCAN+rVV10": {"on_each_member's_sign": {"agree": 3, "disagree": 0}, "on_each_pair's_order": {"agree": 3, "disagree": 0}, "mean_difference": 0.6, "mean_absolute_difference_as_percent_of_the_mean_size": 1.2, "mean_absolute_difference_in_changes_between_members_as_percent_of_their_mean_size": 3.4}, "LDA against r²SCAN+rVV10": {"on_each_member's_sign": {"agree": 3, "disagree": 0}, "on_each_pair's_order": {"agree": 3, "disagree": 0}, "mean_difference": 3.27, "mean_absolute_difference_as_percent_of_the_mean_size": 6.4, "mean_absolute_difference_in_changes_between_members_as_percent_of_their_mean_size": 6.7}}}, {"quantity": "the polarisation that reverses across the cation planes, in μC/cm²", "methods_and_checks": ["DFT, from structures that the learned potential PET-MAD proposed. Each semilocal functional has its own relaxations, and any other method is a single point on those of r²SCAN+rVV10. The nearest checks against measurements follow, for r²SCAN+rVV10. The polarisation by the tetragonal route, against spontaneous ones inferred from Y-doped HfO2 films: 12% off on 3 values (mark 20%). This met our marks. That polarisation, against √3 times the remanent one of (111) HfO2 films with Ce, Y or Zr: 2.1 times as large on 5 values (mark 20%); the changes are 46% off; 2 of 2 go the right way. This missed our marks. A remanent value counts only the part of a film that is polar and switches."], "members": [{"member": "n = 0 (Hf32O62)", "r²SCAN+rVV10": 66.9, "r²SCAN": 68.3, "PBEsol": 66.5, "LDA": 66.0}, {"member": "n = 1 (Hf31SiO62)", "r²SCAN+rVV10": 72.2, "r²SCAN": 73.5, "PBEsol": 71.8, "LDA": 71.3}, {"member": "n = 2 (Hf30Si2O62)", "r²SCAN+rVV10": 77.7, "r²SCAN": 79.3, "PBEsol": 77.4, "LDA": 76.7}], "agreement": {"margin": 0.3, "all methods": {"on_each_member's_sign": {"agree": 3, "disagree": 0}, "on_each_pair's_order": {"agree": 3, "disagree": 0}}, "r²SCAN against r²SCAN+rVV10": {"on_each_member's_sign": {"agree": 3, "disagree": 0}, "on_each_pair's_order": {"agree": 3, "disagree": 0}, "mean_difference": 1.43, "mean_absolute_difference_as_percent_of_the_mean_size": 2.0, "mean_absolute_difference_in_changes_between_members_as_percent_of_their_mean_size": 2.8}, "PBEsol against r²SCAN+rVV10": {"on_each_member's_sign": {"agree": 3, "disagree": 0}, "on_each_pair's_order": {"agree": 3, "disagree": 0}, "mean_difference": -0.367, "mean_absolute_difference_as_percent_of_the_mean_size": 0.5, "mean_absolute_difference_in_changes_between_members_as_percent_of_their_mean_size": 0.9}, "LDA against r²SCAN+rVV10": {"on_each_member's_sign": {"agree": 3, "disagree": 0}, "on_each_pair's_order": {"agree": 3, "disagree": 0}, "mean_difference": -0.933, "mean_absolute_difference_as_percent_of_the_mean_size": 1.3, "mean_absolute_difference_in_changes_between_members_as_percent_of_their_mean_size": 0.9}}}]}